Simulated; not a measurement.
{"formula": "NaBa4Re3O12", "space_group": "Im-3m", "property": "effective masses", "method": {"name": "r²SCAN without spin–orbit coupling or phonons, as the bare bands' conductivity masses, averaged over each edge's carriers at 300 K", "program": "The DFT code and BoltzTraP2 26.3.1"}, "notes": ["The distance to the next band is the least at one k-point, among the states within 0.1 eV of the edge.", "Spin–orbit coupling on its heavy atoms can change the masses markedly.", "The calculated cell is nearly 4 copies of a smaller one. That folds the bands, so the next band can be the same one, brought from another wavevector."], "caution": "Some of these results are doubtful; see the notes after them.", "values": {"electron_mass_mₑ": 1.2, "electron_density_of_states_mass_mₑ": 3.9, "effective_density_of_conduction_states_at_300_K_per_cm3": 2e+20, "distance_to_the_next_conduction_band_eV": 0.1, "hole_mass_mₑ": 2.2, "hole_density_of_states_mass_mₑ": 7.4, "effective_density_of_valence_states_at_300_K_per_cm3": 5.1e+20, "distance_to_the_next_valence_band_eV": 0.0}, "structure": {"cell": {"a": 8.143}, "sites": [["Na", "2a", 0, 0, 0], ["Ba", "8c", 0.25, 0.25, 0.25], ["Re", "6b", 0, 0.5, 0.5], ["O", "12d", 0.25, 0, 0.5], ["O", "12e", 0.272, 0, 0]], "relaxed_in": "r²SCAN", "starting_structure": "a calculated one from the Alexandria database"}, "ground_state": {"method": "r²SCAN", "program": "dft", "energy_above_hull_meV_per_atom": 54, "magnetic_order": "none"}, "notes_on_the_results": {"notes": ["Two bands meet at the valence top, to within 5 meV.", "The gap of these bands, 0.63 eV, is well under HSE06's with spin–orbit coupling, 1.50, so their edges may be other states than the real ones, or have other shapes.", "The remaining notes are on the crystal's structure and ground state.", "At its size, the gap in r²SCAN is typically 20 to 40% too narrow, by our tests, and can be under half the real one."], "on_the_method": {"known_error": "These bands' gap is far from HSE06's, which our tests don't cover, and a light band's mass can then be off by a factor of two or more."}}, "run_times": {"this_property": ["r²SCAN single point with band energies (20 atoms, 5×5×5 k-mesh, bands at 16 k-points): 11 s on 4 vCPUs (Intel Xeon).", "r²SCAN single point with band energies, 5 runs (20 atoms, 5×5×5 k-mesh): from 15 s (bands at 61 k-points) to 53 s (bands at 320 k-points) on 16 vCPUs (Intel Xeon), summing to 2.5 min.", "BoltzTraP2, band interpolation and Boltzmann transport (20 atoms, 9 bands, 367 irreducible k-points): 13 s on 4 vCPUs (AMD EPYC).", "Together these used 41 vCPU-minutes."]}}